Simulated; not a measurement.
{"formula": "Co(AsF6)2", "space_group": "P-1", "property": "band gap and magnetic moments under pressure", "method": {"name": "r²SCAN+U+rVV10 (U = 2.3 eV on Co), from cells of slightly less and more volume with the shape and atoms relaxed, at 0 K", "program": "dft", "known_error": "In our tests of r²SCAN on nine mostly stiff crystals without moments, the gap's dE/d ln V was on average 1.0 eV from the measured one and its dE/dP 7 meV per GPa, though a soft crystal's error per GPa can be many times that, and those tests say nothing of a magnet's slopes."}, "notes": ["Its molecules, chains or layers are only weakly bound to one another, so the modulus, and any slope per GPa, is rough.", "The remaining notes are on the crystal's structure and ground state.", "In our tests on five chlorides and bromides, the gap in r²SCAN with a U was up to 1.5 eV too narrow. We have tested no fluoride, whose gap may be several eV too narrow.", "r²SCAN+U+rVV10 can choose the wrong magnetic order, or give one to a crystal that really has none."], "caution": "Some of these results are doubtful; see the notes after them.", "values": {"gap_slope_with_pressure_meV_per_GPa": -13.5, "gap_slope_with_log_volume_eV": 0.37, "least_direct_gap_slope_with_log_volume_eV": 0.36, "log_moment_slope_with_log_volume": -0.01, "hydrostatic_bulk_modulus_GPa": 27.3}, "structure": {"cell": {"a": 4.825, "b": 5.192, "c": 8.333, "alpha": 74.59, "beta": 89.95, "gamma": 62.34}, "sites": [["Co", "1a", 0, 0, 0], ["As", "2i", 0.2591, 0.5064, 0.7382], ["F", "2i", 0.0196, 0.2719, 0.4316], ["F", "2i", 0.0031, 0.7215, 0.866], ["F", "2i", 0.0756, 0.2699, 0.7962], ["F", "2i", 0.4358, 0.7282, 0.7141], ["F", "2i", 0.4789, 0.7344, 0.0645], ["F", "2i", 0.4843, 0.7369, 0.3586]], "relaxed_in": "r²SCAN+U+rVV10 (U = 2.3 eV on Co)", "starting_structure": "a guess, made by putting other elements into another crystal's structure, and relaxing or resizing it with learned potentials"}, "ground_state": {"method": "r²SCAN+U+rVV10", "program": "dft", "energy_above_hull_meV_per_atom": 0, "band_gap_eV": 4.11, "magnetic_order": "antiferromagnetic"}, "notes_on_the_results": {"notes": ["With 2% less and more volume (steps of 0.02 in ln V), and the shape and atoms relaxed, in the same magnetic order, the pressure changes by +0.61 and −0.48 GPa, which is a bulk modulus of 27.3 GPa. Each 1% of volume changes a by 0.37%, b by 0.18% and c by 0.48%, and the angles too.", "The r²SCAN+U+rVV10 gap changes by −8 meV when squeezed and by +7 meV when stretched, so dE/d ln V is 0.37 eV and dE/dP is −13.5 meV per GPa.", "The gap stays direct, so the least direct gap has nearly the same slope.", "The integral of the spin density's size, which is 0.20 μB per atom, changes by +0.01% when squeezed and by −0.02% when stretched, so d ln m/d ln V is −0.01.", "A slope of under 1 eV in the volume is within the method's error, so even its sign is unsure."]}, "run_times": {"this_property": ["r²SCAN+U+rVV10 relaxation in a fixed cell, 9 runs (30 atoms, 128 k-points, spin-polarised): from 47 s (1 step) to 2.5 min (6 steps) on 16 vCPUs (AMD EPYC), summing to 16 min.", "r²SCAN+U+rVV10 single point with band energies, 3 runs (30 atoms, 128 k-points, bands at 82 k-points, spin-polarised): 55 to 63 s each on 16 vCPUs (AMD EPYC), summing to 2.9 min.", "Together these used 5.1 vCPU-hours."]}}